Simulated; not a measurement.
{"formula": "TaNi6In", "space_group": "P4/mmm", "property": "relaxed structure and formation energy", "method": {"name": "r²SCAN", "program": "dft", "known_error": "On alloys and other crystals with few anions or none in our tests, it missed measured formation enthalpies by 0.05 eV per atom and volumes by 1.5% on average. Its competing phases and elements may have used one too. Put on one zero, their energies agreed within 0.13 meV per atom in nine of ten, but about one magnetic run in fifty ended in another state."}, "notes": ["A learned potential took the relaxation's first steps, and DFT finished it. No distortion of lower symmetry was looked for, except any that an order of spins or orbitals brings, so the crystal may be unstable against one.", "The values with spin–orbit coupling rest on a further run, with no atom moved. All the others leave it out.", "The hull is built from a list of measured and predicted phases of these elements, in the same method. Most of those were relaxed by a learned potential and then loosely by DFT, which in a few left the potential's cell as it was.", "In our tests the cohesive energies of 22 transition metals missed by 0.4 eV per atom on average, and a compound carries its elements' errors in proportion.", "The states at the Fermi level are averaged over about 0.1 eV.", "A label such as Ni1 counts that element's sites, in the structure's order.", "The formation energy is relative to bcc Ta, ferromagnetic fcc Ni and tetragonal In.", "Our list of phases has no other structure of this formula, so none was compared."], "values": {"formation_energy_eV_per_atom": -0.239, "energy_above_hull_meV_per_atom": 0, "cohesive_energy_eV_per_atom": 5.02, "band_gap_eV": 0.0, "states_at_fermi_level_per_eV_per_atom": 0.13, "unenhanced_sommerfeld_coefficient_mJ_per_K2_per_mol_of_atoms": 0.31, "density_g_per_cm3": 10.97, "volume_Å3_per_atom": 12.26, "magnetic_order": "none", "formation_energy_with_spin_orbit_eV_per_atom": -0.243, "band_gap_with_spin_orbit_eV": 0.0, "states_at_fermi_level_with_spin_orbit_per_eV_per_atom": 0.13, "dimensions_of_bonding": 3, "is_polar": false, "nearest_neighbours_Å": {"Ni–Ni": 2.54, "Ta–Ni": 2.54, "Ni–In": 2.59}, "neighbours": {"Ta": "12 Ni (8 at 2.54 and 4 at 2.59 Å) [cuboctahedron]", "Ni1": "8 Ni at 2.54 Å and 4 Ta at 2.59 Å [cuboctahedron]", "Ni2": "4 In at 2.59 Å and 8 Ni at 2.64 Å [cuboctahedron]", "Ni3": "2 Ta at 2.54 Å, 8 Ni (2 at 2.54, 4 at 2.59 and 2 at 2.64 Å) and 2 In at 2.64 Å [cuboctahedron]", "In": "12 Ni (4 at 2.59 and 8 at 2.64 Å) [cuboctahedron]"}, "shortest_distances_of_other_pairs_Å": {"Ta–Ta": 3.66, "In–In": 3.66, "Ta–In": 3.66}, "lowest_mixture_of_other_formulas": [{"formula": "TaNi3", "space_group": "I4/mmm", "share_of_atoms": 0.5, "formation_energy_eV_per_atom": -0.341, "structure_is_from": "the Materials Project"}, {"formula": "NiIn", "space_group": "P6/mmm", "share_of_atoms": 0.25, "formation_energy_eV_per_atom": -0.222, "structure_is_from": "the Materials Project"}, {"formula": "Ni", "share_of_atoms": 0.25}], "energy_above_that_mixture_meV_per_atom": -13}, "structure": {"cell": {"a": 3.661, "c": 7.322}, "sites": [["Ta", "1a", 0, 0, 0], ["Ni", "1c", 0.5, 0.5, 0], ["Ni", "1d", 0.5, 0.5, 0.5], ["Ni", "4i", 0, 0.5, 0.2402], ["In", "1b", 0, 0, 0.5]], "relaxed_in": "r²SCAN", "before_relaxation": {"source": "a calculated one, made by putting other elements into a structure from the Materials Project or the Crystallography Open Database and relaxing it with the learned potential PET-OMat", "space_group": "P4/mmm", "cell": {"a": 3.692, "c": 7.406}, "sites": [["Ta", "1a", 0, 0, 0], ["Ni", "1c", 0.5, 0.5, 0], ["Ni", "1d", 0.5, 0.5, 0.5], ["Ni", "4i", 0, 0.5, 0.2407], ["In", "1b", 0, 0, 0.5]]}}, "notes_on_the_results": {"notes": ["The relaxed crystal is itself among the listed phases, one built by analogy with a form of TaNi₆Ga.", "No lower state came from starting with parallel or opposed spins.", "Its electrons could fill whole bands, but these overlap the next by at least 1.81 eV."]}, "run_times": {"relaxation_and_ground_state": ["The learned potential PET-OMat, first guess at the structure, which DFT may not use (8 atoms): 10 s on 4 vCPUs (Intel Xeon).", "r²SCAN single point, 12 runs: from 10 s (8 atoms, 400 k-points, light settings) to 32 s (16 atoms, 192 k-points, spin-polarised, light settings) on 4 vCPUs (AMD EPYC), summing to 3.7 min.", "r²SCAN single point (16 atoms, 250 k-points, spin-polarised, light settings): 17 s on 16 vCPUs (AMD EPYC).", "r²SCAN relaxation (8 atoms, 384 k-points, 5 steps): 21 s on 4 vCPUs (AMD EPYC).", "r²SCAN relaxation (8 atoms, 968 k-points, 4 steps): 10 s on 16 vCPUs (AMD EPYC).", "r²SCAN single point with band energies (8 atoms, 432 k-points, bands at 205 k-points): 24 s on 4 vCPUs (AMD EPYC).", "r²SCAN single point with density of states (8 atoms, 216 k-points, 1,728-point k-mesh for the density of states): 16 s on 4 vCPUs (AMD EPYC).", "r²SCAN+SOC single point with density of states (8 atoms, 216 k-points, 1,728-point k-mesh for the density of states): 21 s on 16 vCPUs (AMD EPYC).", "Together these used 32 vCPU-minutes."]}}